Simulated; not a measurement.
{"formula": "V3Ir2Pt", "space_group": "P4/mmm", "property": "altermagnetism and spin splitting", "method": {"name": "r²SCAN", "program": "dft", "known_error": "Its classing of a given order agreed with a second analysis for all 137 antiferromagnets in our tests, so it is as sure as the calculated order and structure."}, "notes": ["The values leave out spin–orbit coupling."], "caution": "The crystal's structure or ground state is in some doubt; see the notes after the results.", "structure": {"cell": {"a": 2.727, "c": 11.166}, "sites": [["V", "1a", 0, 0, 0], ["V", "2g", 0, 0, 0.3263], ["Ir", "2h", 0.5, 0.5, 0.1637], ["Pt", "1d", 0.5, 0.5, 0.5]], "relaxed_in": "r²SCAN", "starting_structure": "a calculated one from the Alexandria database"}, "values": {"is_altermagnet": false, "largest_spin_moment_within_a_sphere_μB": 0.6}, "ground_state": {"method": "r²SCAN", "program": "dft", "energy_above_hull_meV_per_atom": 46, "magnetic_order": "antiferromagnetic"}, "notes_on_the_results": {"notes": ["In the calculated order, spins are opposed in all of the V2–V2 pairs at 2.73 Å and in none at 3.86 Å. An element's sites are numbered as they come in the structure. The real crystal's pattern can be another.", "It isn't an altermagnet, since a translation takes one spin's atoms to the other's, which makes the two spins' bands the same at every k-point. None of the orders that were searched is one.", "The remaining notes are on the crystal's structure and ground state.", "DFT often gives a metal weak moments that the real one lacks, so this one's may not be real."]}}